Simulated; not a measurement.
{"fragment": "CH3CH2CH3", "formula": "C3H8", "face": "Ti₅Si₃(0001)", "about": "Part of a network of reactions for the thermal atomic layer deposition of Ti5Si3 on itself. The slab was cut from the crystal at rev-vdW-DF2's lattice (a = 7.444, c = 5.105 Å), and is 7.7 Å thick, with its lowest 53% of atoms held and Si and Ti outermost. In rev-vdW-DF2 it had the lowest surface energy of 13 endings of 3 low-index faces that aren't polar, each in its smallest cell, at chemical potentials midway between those of the film's equilibria with its two neighbouring solids. It's a magnet in rev-vdW-DF2, with up to 0.3 μB on an atom, and the learned potentials that proposed its structures take no spin. In rev-vdW-DF2's tests of this slab with Cl, CO and an adatom, a finer k-mesh than the energies' moved an energy of adsorption by up to 0.005 eV (0.2%), and more held layers by 0.08 eV (3.8%), where the percentages are of those energies' mean size. The moments lie in the slab's held underside, and the calculated crystal has none. They vary by a few μB a cell with the method and the k-mesh, at little cost in energy. r²SCAN+rVV10 would make the clean slab a stronger magnet, and 10 meV an atom lower than without spin, but that state isn't used.", "method": "Plane-wave PAW DFT. rev-vdW-DF2 made the structures and vibrations, from starts that learned potentials proposed, and r²SCAN+rVV10, optB88-vdW and RPBE are single points on those structures. optB88-vdW is close kin to rev-vdW-DF2, so their agreement shows little, and RPBE has no dispersion, so it binds large fragments too weakly. A star marks what is adsorbed. Each fragment is alone in its cell on a clean face, where a film that grows is crowded and rough. Energies are electronic, with no zero-point energy unless they say so. The slab is Ti54Si36, with its lowest 48 atoms held, in a cell of 1.44 nm² by 25 Å, with a dipole correction. Its k-mesh is 2×2 shifted for structures and 3×3 shifted for energies, which are extrapolated from a Gaussian smearing of 0.2 eV. Each energy had a search for lower electronic states. rev-vdW-DF2's also tested for a magnet, and the other methods have spin only where it found one. Free molecules and solids were relaxed in rev-vdW-DF2 too, in cells and meshes of their own, and each method has one cutoff for them and the slab. Atoms count as bonded within 1.22 times the sum of their covalent radii plus 0.1 Å, and hollows of different stacking aren't told apart. Wavenumbers are with the slab held still, so by the reduced mass the stretch of a bond to one of its atoms is too low, by up to about half where that atom is much the lighter.", "search": "The learned potential PET-MAD relaxed 112 starts, which were made by docking it at random sites. It then tried 64 changes to the lowest. Another learned potential relaxed 144 more starts. DFT relaxed 5 of the proposed structures.", "known_errors": ["Against 9 binding energies of H, O and small molecules on Ru, Rh and Ir, derived from measurements, the mean absolute error was 0.33 eV (29% of the mean size) in rev-vdW-DF2, 0.49 (43%) in r²SCAN+rVV10, 0.33 (29%) in optB88-vdW and 0.29 (25%) in RPBE. In rev-vdW-DF2, all of them were too strong. RPBE's error is mostly that of NH₃ and two alkanes, which it binds too weakly or not at all. In rev-vdW-DF2, 7 differences between them of over 0.2 eV (0.61 on average) were 25% off, and 100% had the right sign. So rev-vdW-DF2 missed our pass mark (0.2 eV and 25%, with differences under 50% off and 85% right in sign). Trends between faces are barely tested. No measured case had a halogen, a precursor or a large ligand, or was on Mo or a compound.", "A random 75 early fragments were searched again, about three times as hard and from another seed. In rev-vdW-DF2 that found a state over 0.1 eV lower (3% of a mean formation energy) in 6 of them, by at most 0.8 eV. The larger ones among them had had about 50 to 65 starts on PET-MAD, where later ones have 112."], "adsorption_energy_eV": {"reaction": "CH3CH2CH3(g) → CH3CH2CH3*", "rev-vdW-DF2": -0.48, "r²SCAN+rVV10": -0.54, "optB88-vdW": -0.51, "RPBE": 0.24, "range": "0.78 eV, 176% of their mean size (0.06 eV without RPBE)", "signs": "differ, but only by RPBE's"}, "formation_energy_eV": {"reaction": "3 CH4(g) → CH3CH2CH3* + 2 H2(g)", "rev-vdW-DF2": 0.85, "r²SCAN+rVV10": 0.96, "optB88-vdW": 0.83, "RPBE": 1.84, "range": "1.01 eV, 90% of their mean size (0.13 eV without RPBE)", "signs": "agree"}, "desorption": {"about": "Whole, by detailed balance with an ideal gas, assuming that every collision sticks with no barrier, on 15 sites a nm². It may react sooner. The adsorbate's atoms vibrate harmonically on a rigid slab, with imaginary modes and those under 50 cm⁻¹ raised to that, which understates the entropy of what is loosely bound.", "°C": [200, 300, 400], "rev-vdW-DF2_zero_point_change_on_adsorbing_eV": 0.01, "free_energy_of_adsorption_at_10_Pa_eV": {"rev-vdW-DF2": [0.71, 0.95, 1.18], "r²SCAN+rVV10": [0.65, 0.89, 1.12], "optB88-vdW": [0.68, 0.92, 1.16]}, "log10_rate_constant_per_s": {"rev-vdW-DF2": [11.6, 12.4, 12.9], "r²SCAN+rVV10": [11.0, 11.8, 12.4], "optB88-vdW": [11.4, 12.2, 12.7], "range": [0.6, 0.6, 0.5]}, "unbound_at_this_structure_or_too_weakly_bound_for_a_rate_in": ["RPBE"]}, "in_rev-vdW-DF2": {"bonded": "no bond to the slab", "bonds_to_the_slab_Å": "none, and the nearest contact is 2.25 Å", "own_bonds_Å": {"C1–C5": 1.53, "C5–C8": 1.53}, "bader_charge_e": -0.09, "bader_charges_e": {"C1": -0.03, "C5": 0.07, "C8": -0.04}, "work_function_eV": {"clean": 4.54, "with_it": 4.03}, "moment_of_the_cell_μB": {"clean": 2.07, "with_it": 1.58}, "largest_move_of_a_slab_atom_Å": 0.16, "wavenumbers_cm-1": "66 77 97 101 150 172 304 320 374 757 847 871 924 1043 1098 1191 1277 1297 1322 1323 1410 1423 1440 1480 1485 2715 2717 2913 2917 2935 2970 3000 3001", "poses_and_their_eV_above_it_on_the_structures_mesh": [["no bond to the slab", 0.0], ["no bond to the slab", 0.05]], "structure_Å": "C1 0.00 0.00 2.71; H2 -0.35 0.83 3.34; H3 -0.88 -0.41 2.19; H4 0.72 0.46 1.99; C5 0.73 -1.07 3.53; H6 0.03 -1.48 4.28; H7 1.55 -0.60 4.08; C8 1.29 -2.24 2.71; H9 1.84 -2.95 3.34; H10 2.05 -1.84 1.99; H11 0.49 -2.79 2.19"}, "doubts": ["Some of these results are doubtful; see the notes after them."], "notes_on_the_results": {"doubts": ["It has no spin in r²SCAN+rVV10, which would make the slab a stronger magnet. Its energy includes rev-vdW-DF2's change with spin less the clean slab's, of -0.03 eV.", "It had the program's warning on its electronic state: unconfirmed state."]}, "run_times": ["a search for a fragment's poses with the learned potential PET-MAD (101 atoms): 749 s on 16 vCPUs (Intel Xeon).", "relaxations with a learned potential, and not DFT (101 atoms): 30 s on one shared H100.", "rev-vdW-DF2 relaxation of a slab, 6 runs (90 to 101 atoms): 360 to 1,170 s each on 16 vCPUs (AMD EPYC, Intel Xeon).", "rev-vdW-DF2 single point on a slab, with a search for lower electronic states, 4 runs (90 to 101 atoms): 38 to 9,352 s each on 16 vCPUs (AMD EPYC, Intel Xeon).", "r²SCAN+rVV10 single point on a slab, with a search for lower electronic states, 2 runs (90 to 101 atoms): 334 to 704 s each on 16 vCPUs (Intel Xeon).", "optB88-vdW single point on a slab, with a search for lower electronic states (90 atoms): 889 s on 16 vCPUs (AMD EPYC).", "RPBE single point on a slab, with a search for lower electronic states (90 atoms): 1,175 s on 16 vCPUs (AMD EPYC).", "rev-vdW-DF2 single point on a slab, with a search for lower electronic states (101 atoms): 1,012 s on 32 vCPUs (AMD EPYC).", "rev-vdW-DF2 force constants of an adsorbate by finite differences in the DFT code, 2 runs (101 atoms): 2,229 to 3,601 s each on 16 vCPUs (Intel Xeon).", "optB88-vdW single point on a slab, with a search for lower electronic states (101 atoms): 1,115 s on 32 vCPUs (AMD EPYC).", "RPBE single point on a slab, with a search for lower electronic states (101 atoms): 506 s on 32 vCPUs (AMD EPYC)."]}